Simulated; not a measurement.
{"formula": "Na2AgInF6", "space_group": "R3", "property": "band gap under pressure", "method": {"name": "r²SCAN, from cells of slightly less and more volume with the shape and atoms relaxed, at 0 K", "program": "dft", "known_error": "In our tests of r²SCAN on nine mostly stiff crystals without moments, the gap's dE/d ln V was on average 1.0 eV from the measured one and its dE/dP 7 meV per GPa, though a soft crystal's error per GPa can be many times that."}, "notes": ["The remaining notes are on the crystal's structure and ground state.", "r²SCAN puts Cu's and Ag's filled d levels too high, so such a compound's gap is typically 1 to 2 eV too narrow, and can close."], "caution": "Some of these results are doubtful; see the notes after them.", "structure": {"cell": {"a": 5.763, "c": 15.151}, "sites": [["Na", "3a", 0, 0, 0], ["Na", "3a", 0, 0, 0.4884], ["Ag", "3a", 0, 0, 0.2119], ["In", "3a", 0, 0, 0.6955], ["F", "9b", 0.0071, 0.3647, 0.4283], ["F", "9b", 0.0191, 0.7324, 0.6054]], "relaxed_in": "r²SCAN", "starting_structure": "a calculated one from the Alexandria database"}, "values": {"gap_slope_with_pressure_meV_per_GPa": -17.6, "gap_slope_with_log_volume_eV": 0.81, "least_direct_gap_slope_with_log_volume_eV": 0.71, "hydrostatic_bulk_modulus_GPa": 46.0}, "ground_state": {"method": "r²SCAN", "program": "dft", "energy_above_hull_meV_per_atom": 22, "band_gap_eV": 2.58, "magnetic_order": "none"}, "notes_on_the_results": {"notes": ["With 2% less and more volume (steps of 0.02 in ln V), and the shape and atoms relaxed, the pressure changes by +0.95 and −0.89 GPa, which is a bulk modulus of 46.0 GPa. Each 1% of volume changes a by 0.20% and c by 0.59%.", "The r²SCAN gap changes by −14 meV when squeezed and by +19 meV when stretched, so dE/d ln V is 0.81 eV and dE/dP is −17.6 meV per GPa.", "The least direct gap changes by −11 meV when squeezed and by +17 meV when stretched, so its dE/d ln V is 0.71 eV and its dE/dP is −15.5 meV per GPa.", "A slope of under 1 eV in the volume is within the method's error, so even its sign is unsure."]}, "run_times": {"this_property": ["r²SCAN relaxation in a fixed cell, 7 runs (10 atoms, 320 k-points): from 6 s (2 steps) to 26 s (4 steps) on 16 vCPUs, summing to 85 s.", "r²SCAN single point with band energies, 3 runs (10 atoms, 4×4×4 k-mesh, bands at 43 k-points): 6 s each on 4 vCPUs (AMD EPYC), summing to 18 s.", "Together these used 24 vCPU-minutes."]}}